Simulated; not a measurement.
{"formula": "Ru2VGe", "space_group": "Fm-3m", "property": "the formation energy and the cohesive energy", "method": {"name": "the RPA on formation and cohesion, starting from the crystal as relaxed in r²SCAN", "program": "VASP 6.6.1", "as_run": ["VASP calculated the energy by the RPA, with exact exchange, on r²SCAN's orbitals, for the structure that r²SCAN relaxed, and moved no atom."], "by_quantity": ["formation energy: RPA"], "in_general": "Exact exchange plus correlation in the random-phase approximation (RPA), on r²SCAN's orbitals, for the relaxed crystal, its elements and most free atoms, without vibrations. It takes metals and magnets. In our tests it missed 41 measured formation enthalpies by 0.05 eV per atom on average, and r²SCAN by 0.07. Twelve light insulators' cohesive energies were 0.1 to 0.4 eV per atom below the measurements in Goldzak et al. (2022). VASP gives the exchange and correlation energies. In a second check, our DFT code repeats them for the crystal and most elements, but no free atom. Our own scripts combine and extrapolate runs with several cutoffs, k-meshes, boxes and frozen cores.", "caveats": ["In our two tests on magnetic alloys the RPA was no surer than r²SCAN: both came within 0.02 eV per atom of CoPt's measured formation enthalpy, and bound FePt about 0.1 too strongly.", "The error is judged from the changes with the k-mesh and from tests against a second program. It leaves out the RPA's own error.", "The RPA's orbitals, r²SCAN's and not PBEsol's, were chosen here partly because they matched measured energies and volumes slightly better, in tests that may have included this crystal."]}, "notes": ["VASP calculated the energy by the RPA, with exact exchange, on r²SCAN's orbitals, for the structure that r²SCAN relaxed, and moved no atom.", "In our two tests on magnetic alloys the RPA was no surer than r²SCAN: both came within 0.02 eV per atom of CoPt's measured formation enthalpy, and bound FePt about 0.1 too strongly.", "The exact exchange has a correction for the frozen outer core of Ge, from separate runs with and without those shells in the valence.", "The error is judged from the changes with the k-mesh and from tests against a second program. It leaves out the RPA's own error. The calculations went as far as 125 k-points for Ru₂VGe, with reduced cutoffs on the finest mesh."], "structure": {"cell": {"a": 5.983}, "sites": [["Ru", "8c", 0.25, 0.25, 0.25], ["V", "4a", 0, 0, 0], ["Ge", "4b", 0.5, 0.5, 0.5]], "relaxed_in": "r²SCAN", "starting_structure": "a calculated one from the Materials Project"}, "values": {"formation_energy_by_the_RPA_in_eV_per_atom": -0.42, "cohesive_energy_by_the_RPA_in_eV_per_atom": null}, "notes_on_the_results": {"notes": ["Formation energy by the RPA: −0.42 ± 0.04 eV per atom, from hcp Ru (space group P6_3/mmc), bcc V (space group Im-3m) and Ge (space group Fd-3m), whose energies were found beforehand. Solid Ru, V and Ge are as r²SCAN+rVV10 relaxed them.", "r²SCAN itself gives a formation energy of −0.420 eV per atom.", "There is no cohesive energy by the RPA, since this set-up has no energy for a free atom of V. r²SCAN itself gives a cohesive energy of 5.71 eV per atom.", "Ru₂VGe was run with spin, in the magnetic order that it was relaxed in, and r²SCAN's orbitals give it up to 1.0 μB on an atom."], "on_the_method": {"uncertainty_of_the_calculation": {"formation energy": "0.04 eV per atom"}}}, "run_times": {"this_calculation": ["Choice of k-meshes: 1 s on 4 vCPUs (AMD EPYC).", "VASP, r²SCAN ground state, 2 runs (4 atoms, spin-polarised): 19 s (3×3×3 k-mesh) and 2.5 min (18×18×18 k-mesh) on 16 vCPUs (Intel Xeon).", "VASP, RPA@r²SCAN total energy with its ground state (4 atoms, 3×3×3 k-mesh, 460 eV cutoff, all bands, 307 eV response cutoff, spin-polarised): 8.3 min on 32 vCPUs (Intel Xeon).", "VASP, EXX@r²SCAN energy with its ground state, 2 runs (4 atoms, 3×3×3 k-mesh, spin-polarised): 46 to 53 s each on 16 vCPUs.", "VASP, RPA@r²SCAN total energy at reduced cutoffs with its ground state, 2 runs (4 atoms, 380 eV cutoff, bands to 220 eV, 150 eV response cutoff, spin-polarised): 1.8 min (3×3×3 k-mesh) and 6.7 min (4×4×4 k-mesh) on 16 vCPUs.", "VASP, RPA@r²SCAN total energy at reduced cutoffs with its ground state (4 atoms, 5×5×5 k-mesh, 380 eV cutoff, bands to 220 eV, 150 eV response cutoff, spin-polarised): 8.9 min on 32 vCPUs (Intel Xeon).", "Together these used 13 vCPU-hours."]}}